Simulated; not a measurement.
{"formula": "LaY2Bi3", "space_group": "Immm", "property": "orbital make-up of the electronic states", "method": {"name": "r²SCAN+rVV10, with Löwdin's projections of the states", "program": "our DFT code", "known_error": "In our tests on 61 crystals, our DFT code and VASP agreed within 0.05 eV on a centre and 1 point on a share nine times in ten, but another choice of orbitals often changes a share by 10 to 60% of itself, and typically moves a centre by 0.1 eV, or by 0.3 for an early metal's d and 0.7 for a metal's p."}, "notes": ["Our DFT code projects the states on free atoms' orbitals, made orthogonal by Löwdin's method, and our own script averages over energy, so counts and shares are approximate.", "A shell's centre is the mean energy of the middle 80% of its filled states, over all its element's atoms, and its marks are the means around their 10% and 90% points. Its count includes its share of the bonds, so a formally empty shell has one too.", "Energies are from the Fermi level, and states are counted down to −12 eV, or −17 for La 5d, Y 4d, Bi 6s and Bi 6p. A shell may have gaps between its marks, so its centre is a mean and needn't be a level. Weight in a distant band can pull a mark far out, and the centre too.", "Densities of states are of both spins, and are converged to about 5%, except beside narrow peaks and in dips. Those at the Fermi level are averaged over about 0.1 eV, so beside a steep edge they take in its tail.", "The rest of the states lies in shells that aren't named, such as most elements' outer s, or in no orbital, as between the atoms. Most metals' empty p shells aren't projected on, so their neighbours' counts and shares take in part of that weight.", "The d shells of La and Y are wide enough to take in part of the neighbours' states, so their weight in the filled states and at the Fermi level can be too high.", "The f shell of La is empty in the free atom, so its count is mixed in from other states, and its weight in the filled states and at the Fermi level depends much on the projection.", "These states are calculated without spin–orbit coupling, which would split Bi 6p."], "caution": "The crystal's structure or ground state is in some doubt; see the notes after the results.", "structure": {"cell": {"a": 4.528, "b": 6.426, "c": 13.572}, "sites": [["La", "2a", 0, 0, 0], ["Y", "4i", 0, 0, 0.3352], ["Bi", "2d", 0.5, 0, 0.5], ["Bi", "4j", 0.5, 0, 0.1736]], "relaxed_in": "r²SCAN+rVV10", "starting_structure": "a calculated one from the Alexandria database"}, "values": {"filled_shells": {"La 5d": {"electrons_per_atom": 2.0, "centre_eV": null, "lower_mark_eV": null, "upper_mark_eV": -1.1}, "La 4f": {"electrons_per_atom": 0.2, "centre_eV": -1.37, "lower_mark_eV": -3.9, "upper_mark_eV": -0.5}, "Y 4d": {"electrons_per_atom": 1.9, "centre_eV": null, "lower_mark_eV": null, "upper_mark_eV": -1.0}, "Bi 6s": {"electrons_per_atom": 1.6, "centre_eV": -10.6, "lower_mark_eV": -10.9, "upper_mark_eV": -10.3}, "Bi 6p": {"electrons_per_atom": 3.8, "centre_eV": -2.1, "lower_mark_eV": -3.4, "upper_mark_eV": -1.0}}, "states_at_the_fermi_level_per_eV_per_atom": 0.11, "mean_states_per_eV_per_atom_in_ranges_from_the_fermi_level": {"−1.5 to 0 eV": 0.49, "−0.3 to 0 eV": 0.094, "0 to 0.3 eV": 0.12, "0 to 1.5 eV": 0.36}, "shares_at_the_fermi_level_percent": {"Bi 6p": 36, "Y 4d": 36, "La 5d": 21, "La 4f": 5, "the rest": 2}, "states_at_the_fermi_level_per_eV_per_atom_of_its_element": {"La 5d": 0.13, "La 4f": 0.031, "Y 4d": 0.12, "Bi 6s": 0.0, "Bi 6p": 0.079}}, "ground_state": {"method": "r²SCAN+rVV10", "program": "our DFT code", "energy_above_hull_meV_per_atom": 14, "magnetic_order": "none"}, "notes_on_the_results": {"notes": ["Part of La 5d lies far down, among the s bands, which pull its lower mark down to −8.0 eV, and can pull its centre too, which comes out at −2.35 eV, so neither is given as a value.", "Part of Y 4d lies far down, among the s bands, which pull its lower mark down to −7.5 eV, and can pull its centre too, which comes out at −2.16 eV, so neither is given as a value.", "Within 1.5 eV of the Fermi level the density of states, per eV and atom and averaged over about 0.1 eV, is highest (1.35) at the lower end of that range. Within 1.5 eV of the Fermi level it is lowest (0.092) at −0.15 eV.", "The remaining notes are on the crystal's structure and ground state.", "Another structure of this formula, one from OQMD in space group P-3m1, lies 9 meV per atom below the crystal.", "Spin–orbit coupling takes the ground state's density of states at the Fermi level from 0.11 to 0.15 per eV per atom."]}, "run_times": {"this_property": ["Our DFT code, r²SCAN+rVV10 single point with density of states (6 atoms, 8×8×8 k-mesh, 15×15×15 k-mesh for the density of states): 36 s on 16 vCPUs (AMD EPYC)."]}}